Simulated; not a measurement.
{"formula": "MnIrO4", "space_group": "Cmmm", "property": "Bader charges", "method": {"name": "r²SCAN+U (U = 1.7 eV on Mn), with Bader's analysis of the density", "program": "our DFT code", "known_error": "In our tests on over 100 crystals, our DFT code's and VASP's mean charges of an element differed by 0.01 e in the median, and by about 0.3 e at most, in perchlorates, where our DFT code's match a calculation with all the electrons."}, "notes": ["A Bader charge is not an oxidation state: in a salt it's usually smaller, and in an alloy it also counts how the atoms share the space.", "Our own script averages the atoms' charges, and gives any maximum of the density on a bond between two like atoms of a non-metal or metalloid to those atoms.", "Electrons between the atoms, as in an electride, count as an atom's unless the density has a maximum there.", "The values leave out spin–orbit coupling.", "The remaining notes are on the crystal's structure and ground state.", "The magnetic orders were compared without spin–orbit coupling, which is strong on Ir, and can change which is lowest.", "r²SCAN+U can choose the wrong magnetic order, or give one to a crystal that really has none."], "caution": "The crystal's structure or ground state is in some doubt; see the notes after the results.", "values": {"mean_charges_e": {"Mn": 1.95, "Ir": 2.02, "O": -0.99}, "mean_basin_volumes_Å3": {"Mn": 7.3, "Ir": 11.4, "O": 10.6}}, "structure": {"cell": {"a": 6.291, "b": 6.27, "c": 3.113}, "sites": [["Mn", "2a", 0, 0, 0], ["Ir", "2c", 0.5, 0, 0.5], ["O", "4h", 0.1954, 0, 0.5], ["O", "4i", 0, 0.3034, 0]], "relaxed_in": "r²SCAN+U (U = 1.7 eV on Mn)", "starting_structure": "a calculated one from the Open Quantum Materials Database"}, "ground_state": {"method": "r²SCAN+U", "program": "our DFT code", "energy_above_hull_meV_per_atom": 11, "magnetic_order": "ferrimagnetic"}, "notes_on_the_results": {"notes": ["The remaining notes are on the crystal's structure and ground state.", "The crystal comes out as a metal with its U, which suits insulators: a U favours moments, and an order of charges or orbitals that would open a gap can be missed."]}, "run_times": {"this_property": ["Our DFT code, r²SCAN+U single point with Bader charges (6 atoms, 1,440 k-points, spin-polarised): 40 s on 4 vCPUs (AMD EPYC)."]}}